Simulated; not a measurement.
{"material": "amorphous Si₆₇B₃₃ oxynitride with 14% N", "family": "silicate glasses and oxynitrides", "design": {"base": "Si", "second": "B", "second_percent": 33, "third": null, "third_percent": 0, "fourth": null, "fourth_percent": 0, "nitrogen": 14}, "nominal_atomic_percent": {"B": 12.15, "N": 8.84, "O": 54.32, "Si": 24.68}, "method": "One cell of this glass, which learned potentials quenched from the melt and DFT then relaxed. One cell's values scatter about the glass's. Springs kept the hot anions from pairing. So fast a quench leaves more disorder than a real glass has, and the composition may really crystallise or unmix. VASP then calculated the cells in r²SCAN+rVV10 at one k-point, without spin. A cell counts as relaxed if no force is over 0.15 eV/Å. A learned potential proposes how the ions follow a strain or a field, and directions in which it slides are pinned. That can leave one cell's modulus a fifth too high. The moduli are Voigt's averages, an upper bound. Neighbours are counted within 1.32 times the cation's usual distance to its three nearest anions, and their means are over the cations. The mean bond length averages each kind of bond's median. The formation energy is from the elements' crystals and molecules, whose runs had their own cutoff and k-meshes, with no correction. The electrons' responses are plain r²SCAN's. The spectrum is of independent electrons on a finer mesh, with the empty bands raised by HSE06's shift. Tauc's line is fitted where α is 30,000 to 200,000 per cm, and no gap is given where it ends well below the cells' lowest transitions. The index is at 633 nm, from ε∞ in a finite field, with that spectrum's dispersion.", "check_against_measurements": {"summary": "Against measurements on dense films and bulk glasses of oxides and oxynitrides, this method's mean error, and its root-mean-square error in a change, were: density 1% low and 5% (45 cases); Young's modulus 18% low and 21% (29 cases); index 1% high and 3% (34 cases); dielectric constant κ 3% low and 37% (76 cases); Tauc gap 13% low and 23% (31 cases, and 1 with no value). Over amorphous materials of all sorts, they were 1% high and 2% for 50 bond lengths, and 1% high and 13% for 53 coordination numbers. No formation energy or thermal conductivity was compared.", "properties": {"density": {"bar": "met", "least_change_taken_as_resolved": "12%"}, "Young's modulus": {"bar": "missed, with an error in a change of 21% (23% among films), against a bar of 11% and 64% for predicting no change", "least_change_taken_as_resolved": "26%"}, "refractive index": {"bar": "missed, with an error in a change of 4.1% among films, against a bar of 3.5% and 19% for predicting no change", "least_change_taken_as_resolved": "7%"}, "dielectric constant κ": {"bar": "missed, with an error in a change of 37% (45% among films), against a bar of 15% and 90% for predicting no change", "least_change_taken_as_resolved": "57%"}, "Tauc gap": {"bar": "missed, with an error in a change of 23%, against a bar of 9% and 39% for predicting no change", "least_change_taken_as_resolved": "26%"}, "mean bond length": {"bar": "missed, with an error in a change of 2.7% among films, against a bar of 2% and 22% for predicting no change", "least_change_taken_as_resolved": "4%"}, "mean coordination number": {"bar": "missed, with an error in a change of 13% (15% among films), against a bar of 10% and 69% for predicting no change", "least_change_taken_as_resolved": "17%"}}}, "caution": "Some of these results are doubtful; see the notes after them.", "atoms_in_the_cell": {"B": 11, "N": 9, "O": 53, "Si": 25}, "density_g_per_cm3": 2.179, "mean_coordination": 3.611, "mean_bond_length_angstrom": 1.584, "formation_energy_ev_per_atom": -2.478, "static_dielectric_constant": 4.158, "refractive_index": 1.53, "electronic_dielectric_constant": 2.308, "hse06_gap_between_levels_at_gamma_ev": 5.432, "failures": ["It gave no elastic constants. They came out unstable, which this method's noise can cause."], "structure_from_the_learned_potential": {"cubic_cell_side_angstrom": 11.109, "positions_angstrom": {"B": [[7.014, 3.571, 5.735], [9.724, 3.384, 9.36], [6.154, 2.208, 3.859], [10.811, 9.215, 1.142], [2.551, 6.252, 10.39], [7.312, 3.003, 8.306], [4.36, 9.821, 2.268], [4.884, 4.951, 2.757], [2.348, 5.24, 3.057], [6.995, 3.802, 2.101], [10.26, 1.116, 5.535]], "N": [[1.081, 5.388, 3.035], [7.565, 2.864, 6.888], [5.987, 2.976, 8.894], [1.943, 1.236, 7.481], [2.98, 1.166, 4.939], [3.016, 9.902, 8.087], [0.907, 0.447, 9.482], [10.107, 1.186, 6.99], [3.676, 5.066, 3.133]], "O": [[7.676, 10.119, 0.712], [1.954, 9.83, 5.522], [8.276, 10.332, 9.25], [10.773, 3.196, 8.494], [5.62, 0.967, 3.931], [9.239, 6.672, 5.839], [10.257, 7.293, 3.284], [0.957, 0.298, 0.892], [6.657, 0.893, 10.472], [2.824, 5.65, 6.883], [0.279, 0.832, 4.881], [3.831, 4.516, 8.945], [4.742, 2.885, 10.978], [1.006, 8.848, 1.416], [6.738, 7.371, 5.864], [5.348, 5.353, 6.905], [2.078, 6.736, 9.278], [9.011, 1.385, 4.985], [6.048, 3.0, 4.959], [6.532, 7.873, 10.97], [5.513, 9.223, 1.884], [3.012, 5.862, 0.34], [4.039, 0.875, 9.456], [9.588, 4.907, 3.763], [1.408, 7.817, 7.036], [7.825, 7.951, 2.169], [6.666, 6.894, 8.52], [7.971, 3.995, 1.194], [5.785, 5.378, 10.487], [1.591, 10.673, 3.175], [1.257, 3.314, 6.192], [0.301, 10.112, 7.445], [3.808, 3.168, 6.625], [9.922, 4.135, 6.196], [10.536, 9.582, 10.955], [8.344, 8.891, 7.132], [8.406, 3.027, 9.144], [4.573, 7.939, 7.128], [6.791, 2.602, 2.703], [7.483, 0.24, 6.944], [0.419, 5.463, 7.679], [6.119, 4.87, 2.377], [4.797, 10.501, 6.057], [9.508, 0.789, 10.838], [7.544, 4.74, 5.309], [8.291, 5.96, 10.473], [4.147, 10.114, 3.587], [8.572, 8.853, 4.501], [9.997, 3.966, 10.55], [5.931, 9.781, 8.25], [9.911, 9.496, 2.142], [10.044, 5.663, 1.32], [3.374, 10.081, 1.333]], "Si": [[8.45, 1.456, 6.549], [1.692, 6.419, 7.717], [9.107, 5.155, 5.275], [5.373, 1.725, 9.955], [2.521, 2.243, 6.255], [6.875, 8.79, 1.151], [1.681, 9.386, 7.052], [8.048, 0.024, 10.634], [9.036, 4.899, 0.351], [2.62, 0.358, 8.804], [4.416, 0.175, 4.684], [5.83, 6.896, 7.111], [4.567, 9.563, 7.379], [6.833, 6.553, 10.103], [0.347, 0.602, 7.851], [11.007, 0.047, 10.782], [1.795, 10.251, 1.678], [3.965, 4.614, 7.318], [0.097, 3.977, 7.127], [10.615, 5.778, 2.836], [5.084, 4.077, 9.891], [7.499, 10.043, 7.885], [9.133, 8.4, 3.039], [1.679, 0.06, 4.655], [8.255, 7.959, 5.82]]}}, "structure_relaxed_by_dft": {"cubic_cell_side_angstrom": 11.1, "positions_angstrom": {"B": [[6.988, 3.615, 5.72], [9.71, 3.328, 9.344], [6.14, 2.224, 3.848], [10.8, 9.185, 1.124], [2.591, 6.239, 10.39], [7.294, 2.989, 8.293], [4.37, 9.783, 2.278], [4.877, 4.972, 2.776], [2.374, 5.249, 3.107], [6.979, 3.813, 2.077], [10.222, 1.088, 5.509]], "N": [[1.104, 5.387, 3.057], [7.539, 2.911, 6.876], [5.979, 2.965, 8.9], [1.94, 1.262, 7.484], [2.96, 1.152, 4.927], [2.998, 9.9, 8.088], [0.893, 0.446, 9.464], [10.086, 1.2, 6.965], [3.7, 5.068, 3.259]], "O": [[7.667, 10.111, 0.732], [1.961, 9.801, 5.52], [8.26, 10.333, 9.263], [10.768, 3.15, 8.477], [5.612, 0.98, 3.952], [9.232, 6.697, 5.838], [10.265, 7.291, 3.274], [0.972, 0.262, 0.88], [6.638, 0.895, 10.499], [2.823, 5.661, 6.871], [0.252, 0.775, 4.87], [3.824, 4.515, 8.923], [4.724, 2.892, 10.977], [1.003, 8.808, 1.397], [6.727, 7.392, 5.845], [5.356, 5.346, 6.89], [2.099, 6.731, 9.289], [8.967, 1.391, 4.969], [6.035, 3.04, 4.932], [6.546, 7.868, 10.945], [5.515, 9.174, 1.891], [3.079, 5.834, 0.333], [4.023, 0.873, 9.472], [9.603, 4.916, 3.764], [1.374, 7.808, 7.062], [7.835, 7.92, 2.158], [6.686, 6.894, 8.49], [7.968, 4.006, 1.185], [5.795, 5.379, 10.448], [1.593, 10.619, 3.17], [1.237, 3.299, 6.165], [0.287, 10.128, 7.408], [3.796, 3.167, 6.608], [9.903, 4.166, 6.216], [10.527, 9.558, 10.926], [8.323, 8.926, 7.116], [8.408, 2.916, 9.117], [4.565, 7.933, 7.135], [6.767, 2.611, 2.684], [7.464, 0.298, 6.99], [0.438, 5.428, 7.72], [6.095, 4.879, 2.332], [4.794, 10.497, 6.066], [9.507, 0.786, 10.85], [7.542, 4.771, 5.287], [8.308, 5.955, 10.443], [4.164, 10.096, 3.594], [8.571, 8.868, 4.484], [9.97, 3.942, 10.52], [5.915, 9.784, 8.258], [9.909, 9.486, 2.126], [10.064, 5.652, 1.31], [3.381, 10.038, 1.34]], "Si": [[8.433, 1.5, 6.546], [1.692, 6.41, 7.73], [9.108, 5.178, 5.267], [5.361, 1.725, 9.963], [2.513, 2.239, 6.231], [6.877, 8.768, 1.151], [1.665, 9.375, 7.052], [8.037, 0.031, 10.65], [9.045, 4.897, 0.344], [2.605, 0.368, 8.801], [4.41, 0.172, 4.686], [5.829, 6.898, 7.093], [4.551, 9.56, 7.388], [6.85, 6.551, 10.073], [0.337, 0.624, 7.832], [11.001, 0.036, 10.767], [1.801, 10.204, 1.672], [3.963, 4.615, 7.294], [0.096, 3.962, 7.124], [10.637, 5.776, 2.829], [5.071, 4.076, 9.88], [7.48, 10.065, 7.893], [9.136, 8.392, 3.03], [1.665, 0.032, 4.644], [8.244, 7.985, 5.808]]}}, "notes_on_the_results": {"known_limit": "Over the 6 cells of amorphous Si₆₇B₃₃ oxynitride with 14% N, 8 of the 74 B atoms have only two neighbours. The learned potential's fast quench often leaves such atoms, so boron's coordination here, and the properties that depend on it, needn't be a real glass's."}, "run_times": ["melt and quench on the learned potential PET-MAD-S 1.6 (with VASP's single points, to correct its pressure), 5 runs (98 to 103 atoms): 5,559 to 7,319 s each on 4 vCPUs (AMD EPYC).", "r²SCAN+rVV10 relaxation in VASP, 6 runs (98 to 103 atoms): 219 to 906 s each on 16 vCPUs (AMD EPYC, Intel Xeon).", "r²SCAN response to a field in VASP, 4 runs (98 to 103 atoms): 735 to 1,676 s each on 16 vCPUs (AMD EPYC, Intel Xeon).", "r²SCAN response to a field in VASP (again, by damped steps, as the Born charges had missed their sum rule), 4 runs (98 to 103 atoms): 1,002 to 2,026 s each on 16 vCPUs (AMD EPYC, Intel Xeon).", "r²SCAN+rVV10 force constants in VASP, 4 runs (98 to 103 atoms): 422 to 570 s each on 16 vCPUs (AMD EPYC, Intel Xeon).", "r²SCAN+rVV10 elastic constants in VASP, 5 runs (98 to 103 atoms): 632 to 798 s each on 16 vCPUs (AMD EPYC, Intel Xeon).", "HSE06 levels in VASP, 4 runs (98 to 103 atoms): 127 to 178 s each on 16 vCPUs (AMD EPYC, Intel Xeon).", "r²SCAN optical spectrum in VASP, 4 runs (98 to 103 atoms): 370 to 602 s each on 16 vCPUs (AMD EPYC, Intel Xeon).", "r²SCAN+rVV10 elastic constants in VASP, with no result: 705 s on 16 vCPUs (Intel Xeon).", "melt and quench on the learned potential PET-MAD-S 1.6 (98 atoms): 3,539 s on 4 vCPUs (Intel Xeon)."]}